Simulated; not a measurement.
{"formula": "Fe3Am(BO3)4", "space_group": "C2", "property": "effective masses", "method": {"name": "r²SCAN+U without spin–orbit coupling or phonons, as the bare bands' conductivity masses, averaged over each edge's carriers at 300 K", "program": "The DFT code and BoltzTraP2 26.3.1"}, "notes": ["A carrier's mass is the harmonic mean over directions.", "The distance to the next band is the least at one k-point, among the states within 0.1 eV of the edge.", "The moments are held in their order, which a real crystal may have lost at 300 K. Another order, even of nearly the same energy, can halve or double a heavy mass.", "Values are capped at 50 mₑ. A heavier mass is only rough, and the interpolation's noise can make it far too light.", "These masses can depend strongly on the U, and with the same U two codes differed by a quarter in one of our tests. Real carriers in such a crystal may hop as small polarons, which are left out.", "In reality an actinide's 5f bands are much changed by spin–orbit coupling and by correlation, which are left out, so the figures for any edge that is made of them are only a rough guide.", "The remaining notes are on the crystal's structure and ground state.", "Nearly all the compounds of Am from which the hull is built are copies of like elements' compounds, so a missing competing phase is likelier than usual.", "A partly filled 5f shell has several states in r²SCAN, and a calculation can end in one that is up to 0.1 eV per atom above the lowest, with another gap and another ranking of the magnetic orders. An order of the 5f electrons can distort a crystal far more here than it really does: in our tests it strained a cubic one by 3.5%. In our tests against measurement, r²SCAN bound trivalent americium too weakly, by about 0.8 eV for each Am atom, and tetravalent by 0.4. So it can make americium divalent where it really isn't.", "The ground state's moments on americium are the spins alone, without the orbital moments that spin–orbit coupling brings. In trivalent americium, the usual kind, the orbital moment cancels the spin, so americium may really have no moment.", "r²SCAN puts the filled 5f levels of americium too high and the empty ones too low, so the real gap may be much wider than r²SCAN's, as it was by 1.5 to 2 eV in our tests of three dioxides.", "With spin–orbit coupling a gap in r²SCAN+U is usually too narrow, so it needn't be nearer the real one than the gap without.", "r²SCAN+U can choose the wrong magnetic order, or give one to a crystal that really has none."], "caution": "Some of these results are doubtful; see the notes after them.", "structure": {"cell": {"a": 7.668, "b": 9.44, "c": 6.141, "beta": 113.95}, "sites": [["Fe", "2a", 0, 0, 0], ["Fe", "4c", 0.2202, 0.3306, 0.5357], ["Am", "2a", 0, 0.5831, 0], ["B", "2b", 0, 0.0503, 0.5], ["B", "2b", 0, 0.6059, 0.5], ["B", "4c", 0.2214, 0.2793, 0.0531], ["O", "2b", 0, 0.1963, 0.5], ["O", "2b", 0, 0.4605, 0.5], ["O", "4c", 0.0707, 0.9783, 0.3574], ["O", "4c", 0.0989, 0.6737, 0.3901], ["O", "4c", 0.1705, 0.3644, 0.1975], ["O", "4c", 0.1939, 0.8355, 0.0883], ["O", "4c", 0.2076, 0.1338, 0.0468]], "relaxed_in": "r²SCAN+U (U = 2.5 eV on Fe)", "starting_structure": "a guess, made by putting other elements into another crystal's structure, with its cell estimated from like compounds, by learned potentials and a fit to DFT's volumes"}, "values": {"electron_mass_mₑ": 24, "electron_masses_by_direction_mₑ": {"along a": 9.1, "normal to the ab plane": "over 50", "along b": "over 50"}, "electron_density_of_states_mass_mₑ": 14, "effective_density_of_conduction_states_at_300_K_per_cm3": 1.4e+21, "distance_to_the_next_conduction_band_of_its_spin_eV": 0.63, "hole_mass_mₑ": "over 50", "hole_masses_by_direction_mₑ": {"along a": 34, "normal to the ab plane": "over 50", "along b": "over 50"}, "hole_density_of_states_mass_mₑ": 18, "effective_density_of_valence_states_at_300_K_per_cm3": 1.9e+21, "distance_to_the_next_valence_band_of_its_spin_eV": 0.08}, "ground_state": {"method": "r²SCAN+U", "program": "dft", "energy_above_hull_meV_per_atom": 15, "magnetic_order": "antiferromagnetic"}, "notes_on_the_results": {"notes": ["Electrons: 9.08 mₑ along a, 130 normal to the ab plane and 160 along b, with a harmonic mean of 24.1. Their density-of-states mass, with all bands and valleys, is 14.3 mₑ. At the edge's own wavevector, the next band of its spin lies 0.74 eV higher. Among the states within 0.1 eV of the edge, that vertical distance falls to about 0.63 eV.", "Holes: 34.1 mₑ along a, 190 normal to the ab plane and 290 along b, with a harmonic mean of 79. Their density-of-states mass, with all bands and valleys, is 18.2 mₑ. At the edge's own wavevector, the next band of its spin lies 0.13 eV lower. Among the states within 0.1 eV of the edge, that vertical distance falls to about 0.08 eV.", "The gap of these bands, 0.81 eV, is well under HSE06's, 3.22, so their edges may be other states than the real ones, or have other shapes.", "The magnetic cell is twice as large as the crystal's primitive cell. That folds the bands, so the next band can be the same one, brought from another wavevector.", "The remaining notes are on the crystal's structure and ground state.", "The crystal's relaxation began in space group R32 with 20 atoms in the primitive cell, and didn't keep that symmetry.", "The ground state's band edges weren't searched for again with spin–orbit coupling, so its gap with that may be too wide."], "on_the_method": {"known_error": "We have no test on magnets or on bands as narrow as its electrons' and holes', whose masses depend strongly on the functional and the U, and whose real carriers often hop as small polarons."}}, "run_times": {"this_property": ["r²SCAN+U single point with band energies, 4 runs (40 atoms, 108 k-points, spin-polarised): from 95 s (bands at 79 k-points) to 14 min (bands at 320 k-points) on 16 vCPUs, summing to 32 min.", "BoltzTraP2, band interpolation and Boltzmann transport (40 atoms, 10 bands, 85 irreducible k-points): 6 s on 4 vCPUs (AMD EPYC).", "Together these used 8.4 vCPU-hours."]}}